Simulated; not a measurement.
{"formula": "YNiCu2Ga", "space_group": "Imm2", "property": "Bader charges", "method": {"name": "r²SCAN, with Bader's analysis of the density", "program": "our DFT code", "known_error": "In our tests on over 100 crystals, our DFT code's and VASP's mean charges of an element differed by 0.01 e in the median, and by about 0.3 e at most, in perchlorates, where our DFT code's match a calculation with all the electrons."}, "notes": ["Sites are numbered by element in the order of the structure's list, and are given only where an element's atoms differ by 0.05 e or more.", "A Bader charge is not an oxidation state: in a salt it's usually smaller, and in an alloy it also counts how the atoms share the space.", "Our own script averages the atoms' charges, and gives any maximum of the density on a bond between two like atoms of a non-metal or metalloid to those atoms.", "Electrons between the atoms, as in an electride, count as an atom's unless the density has a maximum there."], "structure": {"cell": {"a": 3.834, "b": 3.925, "c": 10.529}, "sites": [["Y", "2a", 0, 0, 0], ["Ni", "2a", 0, 0, 0.3921], ["Cu", "2a", 0, 0, 0.6155], ["Cu", "2b", 0, 0.5, 0.2587], ["Ga", "2b", 0, 0.5, 0.756]], "relaxed_in": "r²SCAN", "starting_structure": "a calculated one from the Alexandria database"}, "values": {"mean_charges_e": {"Y": 1.75, "Ni": -0.78, "Cu": -0.47, "Ga": -0.03}, "charges_of_unlike_sites_e": {"Cu1": -0.66, "Cu2": -0.28}, "mean_basin_volumes_Å3": {"Y": 15.3, "Ni": 16.4, "Cu": 15.7, "Ga": 16.1}}, "ground_state": {"method": "r²SCAN", "program": "our DFT code", "energy_above_hull_meV_per_atom": 97, "magnetic_order": "none"}, "run_times": {"this_property": ["Our DFT code, r²SCAN single point with Bader charges (5 atoms, 1,125 k-points): 65 s on 4 vCPUs (Intel Xeon)."]}}